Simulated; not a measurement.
{"formula": "Rb2Ca(SeO3)2", "space_group": "R-3m", "property": "relaxed structure and formation energy", "method": {"name": "r²SCAN", "program": "dft", "known_error": "On oxides and halides in our tests, it missed measured formation enthalpies by 0.07 eV per atom and volumes by 1% on average. Its competing phases and elements may have used any of our builds. Put on one zero, their energies agreed within 0.13 meV per atom in nine of ten, but about one magnetic run in fifty ended in another state."}, "notes": ["A learned potential took the relaxation's first steps, and DFT finished it. No distortion of lower symmetry was looked for, except any that an order of spins or orbitals brings, so the crystal may be unstable against one.", "The hull is built from a list of measured and predicted phases of these elements, in the same method. Most of those were relaxed by a learned potential and then loosely by DFT, which in a few left the potential's cell as it was.", "The formation energy is relative to bcc Rb, fcc Ca, trigonal Se and O₂ molecules.", "Our list of phases has no other structure of this formula, so none was compared.", "The gap in r²SCAN is typically 20 to 30% too narrow, by our tests."], "structure": {"cell": {"a": 5.831, "c": 19.765}, "sites": [["Rb", "6c", 0, 0, 0.1972], ["Ca", "3a", 0, 0, 0], ["Se", "6c", 0, 0, 0.3746], ["O", "18h", 0.1532, 0.8468, 0.59]], "relaxed_in": "r²SCAN", "before_relaxation": {"source": "a calculated one, made by putting other elements into a structure from the Materials Project or the Crystallography Open Database and relaxing it with the learned potential PET-OMat", "space_group": "R-3m", "cell": {"a": 5.934, "c": 20.216}, "sites": [["Rb", "6c", 0, 0, 0.1977], ["Ca", "3a", 0, 0, 0], ["Se", "6c", 0, 0, 0.374], ["O", "18h", 0.1536, 0.8464, 0.5912]]}}, "values": {"formation_energy_eV_per_atom": -1.811, "energy_above_hull_meV_per_atom": 0, "cohesive_energy_eV_per_atom": 4.15, "band_gap_eV": 4.93, "gap_is_direct": false, "least_direct_gap_eV": 5.0, "density_g_per_cm3": 3.98, "volume_Å3_per_atom": 17.64, "magnetic_order": "none", "dimensions_of_bonding": 3, "is_polar": false, "nearest_neighbours_Å": {"Se–O": 1.7, "Ca–O": 2.37, "Rb–O": 3.0}, "neighbours": {"Rb": "9 O (3 at 3.00 and 6 at 3.15 Å) and 1 Se at 3.51 Å [3 more Se at 3.85 Å]", "Ca": "6 O at 2.37 Å [CaO₆ octahedron, angles 83 to 97°]", "Se": "3 O at 1.70 Å and 1 Rb at 3.51 Å", "O": "1 Se at 1.70 Å, 1 Ca at 2.37 Å and 3 Rb (1 at 3.00 and 2 at 3.15 Å)"}, "shortest_distances_of_other_pairs_Å": {"Rb–Rb": 3.58, "Rb–Ca": 3.9}, "lowest_mixture_of_other_formulas": [{"formula": "Rb2SeO3", "space_group": "C2/m", "share_of_atoms": 0.545, "formation_energy_eV_per_atom": -1.58, "structure_is_by_analogy": true}, {"formula": "CaSeO3", "space_group": "P2_1/c", "share_of_atoms": 0.455, "formation_energy_eV_per_atom": -2.038, "structure_is_from": "the Materials Project"}], "energy_above_that_mixture_meV_per_atom": -23}, "notes_on_the_results": {"notes": ["Through its 6 O, Ca shares corners with 6 Se. Through its 3 O, Se shares corners with 3 Ca. That count leaves out Rb.", "The relaxed crystal is itself among the listed phases, one from our own calculations.", "No moments survive from a start with parallel spins.", "The band gap is indirect, from the zone-boundary point k = (0, 0.5, 1) to a point near k = (0.3, 0.3, 0). The least direct gap lies at a point near k = (0.34, 0.35, 0.01). Here k is in the reciprocal axes of the conventional cell."]}, "run_times": {"relaxation_and_ground_state": ["r²SCAN single point, 2 runs (11 atoms): 13 s (200 k-points) and 19 s (4×4×4 k-mesh, spin-polarised) on 4 vCPUs (Intel Xeon).", "r²SCAN relaxation (11 atoms, 4×4×4 k-mesh, 5 steps): 12 s on 4 vCPUs (Intel Xeon).", "r²SCAN single point with band energies, 3 runs (11 atoms, 4×4×4 k-mesh): from 9 s (bands at 15 k-points) to 14 s (bands at 39 k-points) on 4 vCPUs (Intel Xeon), summing to 36 s.", "Together these used 5.3 vCPU-minutes."]}}